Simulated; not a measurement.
{"formula": "LaRuO4F", "space_group": "C2/m", "property": "refractive index and optical absorption", "method": {"name": "r²SCAN by independent particles, moved to HSE06's gap, without excitons, local fields, phonons or spin–orbit coupling", "program": "dft", "known_error": "We have no test on magnets, and in our tests on 54 other crystals with direct gaps over 1.2 eV, it missed the refractive index measured below the gap by 3% on average."}, "notes": ["The onsets share the error of HSE06's gap. In our one test on a magnet of a 4d or 5d metal HSE06's gap was about 2 eV wider than the measured one, and in 44 magnetic insulators of 3d metals it missed by 0.7 eV on average.", "The remaining notes are on the crystal's structure and ground state.", "r²SCAN can choose the wrong magnetic order, or give one to a crystal that really has none."], "caution": "Some of these results are doubtful; see the notes after them.", "values": {"refractive_index_at_long_wavelengths": 1.95, "electronic_permittivity": 3.81, "refractive_index_at_589_nm": 2.05, "refractive_index_at_589_nm_by_polarisation": {"along b": 1.92, "at 8° from a": 2.09, "nearly perpendicular to the ab plane": 2.14}, "birefringence_at_long_wavelengths": 0.167, "birefringence_at_589_nm": 0.211, "abbe_number": null, "onset_of_direct_absorption_at_1_per_μm_eV": 2.54, "onset_above_band_gap_eV": 0.19, "onset_of_direct_absorption_at_10_per_μm_eV": 2.77, "direct_absorption_at_589_nm_per_μm": 0, "efficiency_of_an_ideal_solar_cell_0.5_μm_thick_by_direct_absorption_percent": 9.2}, "structure": {"cell": {"a": 9.836, "b": 7.543, "c": 7.105, "beta": 105.62}, "sites": [["La", "4i", 0.2045, 0, 0.1067], ["Ru", "4i", 0.3518, 0, 0.7142], ["O", "4i", 0.2509, 0, 0.4736], ["O", "4i", 0.4676, 0, 0.2591], ["O", "8j", 0.1962, 0.3257, 0.1425], ["F", "4i", 0.0163, 0, 0.8249]], "relaxed_in": "r²SCAN", "starting_structure": "a calculated one from the Alexandria database"}, "ground_state": {"method": "r²SCAN", "program": "dft", "energy_above_hull_meV_per_atom": 94, "magnetic_order": "antiferromagnetic"}, "notes_on_the_results": {"notes": ["Every transition is moved up by 1.32 eV, which makes the least direct gap 2.35 eV, as in HSE06. That is also its band gap.", "The transition across r²SCAN's least direct gap is forbidden or nearly so: its Kane energy 2|p|²/m is under 0.01 eV. No transition at that point up to 3.0 eV higher has a mean Kane energy of 1 eV.", "Some polarisation reaches 1 per μm at 2.51 eV, and at 2.75 eV all of them do, a spread of 0.24 eV. The first polarisation lies at 33° from a and the last along b, 90° apart.", "Up to 9 eV, the mean ε₂, smoothed by 0.1 eV, has 5 peaks, of which the lowest in energy and the most prominent are 1.4 at 2.8 eV, 3.3 at 4.9 eV, 4.7 at 6.6 eV and 3.7 at 7.9 eV.", "The mean index rises by 0.1750 from 656 to 486 nm, for an Abbe number of 6.0, which doesn't count, since the crystal absorbs at or near those wavelengths.", "Sunlight (AM1.5G) offers 8.2 mA/cm² above the band gap of 2.35 eV, of which a film 500 nm thick on a mirror, with no reflection at its front, absorbs 4.9. With only the radiative loss of a perfect absorber with that gap, a film's efficiency would be 9.2%. That is as uncertain as the absorption near the edge.", "The shift exceeds the gap that it corrects, so the strength of the absorption near the edge is uncertain. Where that absorption is strong, the index is uncertain too, even at long wavelengths. In a magnet one shift for all transitions is crude, and those within an ion's own shell, which colour many such crystals, are missing. r²SCAN misplaces the f levels of La, so the transitions from or to them are unreliable.", "The remaining notes are on the crystal's structure and ground state.", "Without a U, the gap in r²SCAN of a compound with moments on an open d shell can be several times too narrow.", "The ground state leaves out spin–orbit coupling, which is strong on Ru, and can change or remove the moments, and with them the order and any gap."]}, "run_times": {"this_property": ["HSE06 single point with band energies (28 atoms, 18 k-points, bands at 6 k-points, spin-polarised): 83 s on 16 vCPUs (AMD EPYC).", "r²SCAN single point with independent-particle optics (28 atoms, 80 k-points, 40-point k-mesh for the optics, 284 bands, k·p interpolation between the k-points, spin-polarised): 1.9 min on 16 vCPUs (AMD EPYC).", "r²SCAN single point with independent-particle optics (28 atoms, 80 k-points, 1 k-point for the optics, 106 empty bands, spin-polarised): 45 s on 16 vCPUs (AMD EPYC).", "Together these used 65 vCPU-minutes."]}}